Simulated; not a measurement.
{"formula": "Fr2TlAsCl6", "space_group": "Fm-3m", "property": "effective masses", "method": {"name": "r²SCAN+rVV10 without spin–orbit coupling or phonons, as the bare bands' conductivity masses, averaged over each edge's carriers at 300 K", "program": "The DFT code and BoltzTraP2 26.3.1", "known_error": "Without spin–orbit coupling, masses in compounds of Tl, Pb, Bi, Po or At can be far off, and in our tests on two lead chalcogenides were about four times the measured ones or more."}, "notes": ["The distance to the next band is the least at one k-point, among the states within 0.1 eV of the edge.", "Spin–orbit coupling on its heavy atoms can change the masses markedly.", "The remaining notes are on the crystal's structure and ground state.", "Nearly all the compounds of Fr from which the hull is built are copies of like elements' compounds, so a missing competing phase is likelier than usual.", "Without spin–orbit coupling, the gap in r²SCAN+rVV10 of a halide of Tl or Pb is typically about 10% too narrow.", "With spin–orbit coupling a gap in r²SCAN+rVV10 is usually too narrow, so it needn't be nearer the real one than the gap without."], "values": {"electron_mass_mₑ": 0.36, "electron_density_of_states_mass_mₑ": 1.2, "effective_density_of_conduction_states_at_300_K_per_cm3": 3.3e+19, "conduction_bottom_at": "Γ", "distance_to_the_next_conduction_band_eV": 0.0, "hole_mass_mₑ": 0.16, "hole_density_of_states_mass_mₑ": 0.15, "effective_density_of_valence_states_at_300_K_per_cm3": 1.5e+18, "valence_top_at": "Γ", "distance_to_the_next_valence_band_eV": 2.43}, "structure": {"cell": {"a": 10.913}, "sites": [["Fr", "8c", 0.25, 0.25, 0.25], ["Tl", "4a", 0, 0, 0], ["As", "4b", 0.5, 0.5, 0.5], ["Cl", "24e", 0.2716, 0, 0]], "relaxed_in": "r²SCAN+rVV10", "starting_structure": "a guess, made by putting other elements into another crystal's structure, with its cell estimated from like compounds, by learned potentials and a fit to DFT's volumes"}, "ground_state": {"method": "r²SCAN+rVV10", "program": "dft", "energy_above_hull_meV_per_atom": 20, "magnetic_order": "none"}, "notes_on_the_results": {"notes": ["Three bands meet at the conduction bottom, to within 5 meV."]}, "run_times": {"this_property": ["r²SCAN+rVV10 single point with band energies (10 atoms, 3×3×3 k-mesh, bands at 16 k-points): 36 s on 4 vCPUs (Intel Xeon).", "r²SCAN+rVV10 single point with band energies, 5 runs (10 atoms, 3×3×3 k-mesh): from 17 s (bands at 73 k-points) to 53 s (bands at 320 k-points) on 16 vCPUs (Intel Xeon), summing to 2.9 min.", "BoltzTraP2, band interpolation and Boltzmann transport (10 atoms, 4 bands, 469 irreducible k-points): 7 s on 4 vCPUs (AMD EPYC).", "Together these used 48 vCPU-minutes."]}}